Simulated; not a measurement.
{"formula": "Y4Co4In", "space_group": "C2/m", "property": "electric field gradients and quadrupole couplings", "method": {"name": "r²SCAN", "program": "dft", "known_error": "In our tests on 74 crystals, none a known magnet or with a U, 83 quadrupole couplings lay typically 10% from the measured ones, but small ones can be far off, and in four salts with nearly degenerate d orbitals Fe's Mössbauer splittings were mostly 1.6 to 3 times too large."}, "notes": ["The gradients are for atoms at rest. Vzz is the tensor's principal value of largest size. A coupling is the size of eQVzz/h, for the isotope's tabulated quadrupole moment Q (Stone, IAEA, INDC(NDS)-0833, 2021). A site's number counts its element's sites in the structure's order.", "Spin–orbit coupling is left out, which can move the gradients at and beside In. In our tests it moved some heavy elements' by next to nothing, and Bi's in Bi₂Se₃ by over half.", "The gradients are those of the magnetic state, whose order, uneven filling of the orbitals or slight distortion can give a site a gradient or an asymmetry that the structure's symmetry forbids. Where it makes a site's atoms differ, the largest is given. An NQR line leaves out the hyperfine field of that order, which would split it.", "The remaining notes are on the crystal's structure and ground state.", "r²SCAN puts the magnetic metals Cr, Fe and Co too low in energy beside many of their compounds, so one that has been made can seem unstable, most of all where that element is among its competing phases.", "r²SCAN can give a metal moments that are too large, or that the real one lacks, and can choose the wrong order."], "structure": {"cell": {"a": 10.14, "b": 4.276, "c": 9.121, "beta": 111.47}, "sites": [["Y", "4i", 0.1096, 0, 0.3876], ["Y", "4i", 0.2463, 0, 0.8378], ["Co", "4i", 0.4137, 0, 0.3831], ["Co", "4i", 0.4605, 0, 0.1628], ["In", "2a", 0, 0, 0]], "relaxed_in": "r²SCAN", "starting_structure": "a guess, made by putting other elements into another crystal's structure, and relaxing or resizing it with learned potentials"}, "values": {"sites": {"Y1": {"Vzz_1e21_V_per_m2": -3.17, "asymmetry": 0.7}, "Y2": {"Vzz_1e21_V_per_m2": 3.36, "asymmetry": 0.29}, "Co1": {"Vzz_1e21_V_per_m2": 2.67, "asymmetry": 0.55, "isotope": "59Co", "quadrupole_coupling_size_MHz": 27.1, "highest_NQR_line_MHz": 5.62}, "Co2": {"Vzz_1e21_V_per_m2": 2.03, "asymmetry": 0.61, "isotope": "59Co", "quadrupole_coupling_size_MHz": 20.6, "highest_NQR_line_MHz": 4.24}, "In": {"Vzz_1e21_V_per_m2": 13.8, "asymmetry": 0.35, "Vzz_axis": "at 89° to its shortest bond (to Co)", "isotope": "115In", "quadrupole_coupling_size_MHz": 258, "highest_NQR_line_MHz": 42.6}}}, "ground_state": {"method": "r²SCAN", "program": "dft", "energy_above_hull_meV_per_atom": 91, "magnetic_order": "antiferromagnetic"}, "notes_on_the_results": {"notes": ["By Löwdin's projections, In's p orbital along the axis of Vzz holds 0.86 electrons, and the two across it 0.92 each on average. These counts move charge from anions to cations, so they compare only between sites with like neighbours, and to about 0.03 electron. In our tests an imbalance of under 0.2 electron followed the gradient poorly.", "At Y1, Y2, Co1 and Co2, a coarser mesh of k-points may change the gradient by up to a quarter, or by 0.04 × 10²¹ V/m² where it is small."]}, "run_times": {"this_property": ["r²SCAN single point with electric field gradients, 2 runs (18 atoms, spin-polarised): 1.8 min (240 k-points) and 4.2 min (546 k-points) on 16 vCPUs (AMD EPYC).", "r²SCAN single point (18 atoms, 240 k-points, spin-polarised): 2.4 min on 16 vCPUs (AMD EPYC).", "Together these used 2.2 vCPU-hours."]}}